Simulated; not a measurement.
{"formula": "IrCuGa", "space_group": "P-6m2", "property": "relaxed structure and formation energy", "method": {"name": "r²SCAN", "program": "our DFT code", "known_error": "On alloys and other crystals with few anions or none in our tests, it missed measured formation enthalpies by 0.05 eV per atom and volumes by 1.5% on average. Its competing phases and elements may have used any of our builds. Put on one zero, their energies agreed within 0.13 meV per atom in nine of ten, but about one magnetic run in fifty ended in another state."}, "notes": ["A learned potential took the relaxation's first steps, and DFT finished it. No distortion of lower symmetry was looked for, except any that an order of spins or orbitals brings, so the crystal may be unstable against one.", "The values with spin–orbit coupling rest on a further run, with no atom moved. All the others leave it out. In our tests on six compounds, our DFT code and VASP differed by 0.01 eV per atom on average in the coupling's effect on the formation energy.", "The hull is built from a list of measured and predicted phases of these elements, in the same method. Most of those were relaxed by a learned potential and then loosely by DFT, which in a few left the potential's cell as it was.", "In our tests the cohesive energies of 22 transition metals missed by 0.4 eV per atom on average, and a compound carries its elements' errors in proportion.", "The states at the Fermi level are averaged over about 0.1 eV.", "The formation energy is relative to fcc Ir, fcc Cu and α-Ga.", "Our list of phases has no other structure of this formula, so none was compared."], "structure": {"cell": {"a": 4.068, "c": 2.77}, "sites": [["Ir", "1a", 0, 0, 0], ["Cu", "1d", "1/3", "2/3", 0.5], ["Ga", "1f", "2/3", "1/3", 0.5]], "relaxed_in": "r²SCAN", "before_relaxation": {"source": "a calculated one from the Alexandria database", "space_group": "P3m1", "cell": {"a": 4.117, "c": 2.799}, "sites": [["Ir", "1a", 0, 0, 0], ["Cu", "1b", "1/3", "2/3", 0.4907], ["Ga", "1c", "2/3", "1/3", 0.5226]]}}, "values": {"formation_energy_eV_per_atom": -0.196, "energy_above_hull_meV_per_atom": 108, "cohesive_energy_eV_per_atom": 4.81, "band_gap_eV": 0.0, "states_at_fermi_level_per_eV_per_atom": 0.31, "unenhanced_sommerfeld_coefficient_mJ_per_K2_per_mol_of_atoms": 0.73, "density_g_per_cm3": 13.61, "volume_Å3_per_atom": 13.23, "magnetic_order": "none", "formation_energy_with_spin_orbit_eV_per_atom": -0.183, "band_gap_with_spin_orbit_eV": 0.0, "states_at_fermi_level_with_spin_orbit_per_eV_per_atom": 0.36, "dimensions_of_bonding": 3, "is_polar": false, "nearest_neighbours_Å": {"Cu–Ga": 2.35, "Ir–Cu": 2.73}, "neighbours": {"Ir": "6 Cu at 2.73 Å, 6 Ga at 2.73 Å and 2 Ir at 2.77 Å", "Cu": "3 Ga at 2.35 Å, 6 Ir at 2.73 Å and 2 Cu at 2.77 Å", "Ga": "3 Cu at 2.35 Å, 6 Ir at 2.73 Å and 2 Ga at 2.77 Å"}, "lowest_mixture_of_other_formulas": [{"formula": "Ir6CuGa5", "space_group": "Cmmm", "share_of_atoms": 0.533, "formation_energy_eV_per_atom": -0.396, "structure_is_by_analogy": true}, {"formula": "Cu", "share_of_atoms": 0.289}, {"formula": "Ir3Ga5", "space_group": "P-4n2", "share_of_atoms": 0.178, "formation_energy_eV_per_atom": -0.517, "structure_is_from": "the Materials Project"}], "energy_above_that_mixture_meV_per_atom": 108}, "notes_on_the_results": {"notes": ["The crystal's relaxation began in space group P3m1 with 3 atoms in the primitive cell, and ended within 0.03 Å of the higher symmetry of space group P-6m2.", "No lower state came from starting with parallel spins."]}, "run_times": {"relaxation_and_ground_state": ["The learned potential PET-MAD, first guess at the structure, which DFT may not use (3 atoms): 10 s on 4 vCPUs (AMD EPYC).", "Our DFT code, r²SCAN single point, 4 runs (3 atoms): from 9 s (243 k-points, spin-polarised) to 15 s (975 k-points, spin-polarised, light settings) on 4 vCPUs (Intel Xeon), summing to 47 s.", "Our DFT code, r²SCAN relaxation (3 atoms, 1,125 k-points, 8 steps): 28 s on 4 vCPUs (Intel Xeon).", "Our DFT code, r²SCAN relaxation (3 atoms, 6,144 k-points, 10 steps): 17 s on 16 vCPUs (AMD EPYC).", "Our DFT code, r²SCAN single point with band energies (3 atoms, 1,400 k-points, bands at 398 k-points): 16 s on 4 vCPUs (Intel Xeon).", "Our DFT code, r²SCAN single point with density of states (3 atoms, 4,116 k-points): 25 s on 4 vCPUs (Intel Xeon).", "Our DFT code, r²SCAN+SOC single point with density of states (3 atoms, 4,116 k-points): 10 s on 16 vCPUs (AMD EPYC).", "Together these used 16 vCPU-minutes."]}}